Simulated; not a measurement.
{"formula": "Sr5In3", "space_group": "I4/mcm", "property": "surface energy and work function", "of": {"face": "(1 1 2)", "terminations": ["2 Sr, with Sr at 0.71 Å beneath it as cut", "Sr, with 2 Sr at 0.33 Å beneath it as cut"]}, "method": {"name": "r²SCAN on a slab", "program": "dft", "known_error": "In our r²SCAN tests on four faces of Fe and Ni, work functions were 0.25 to 1.0 eV too low, and Fe's mean surface energy matched measurement; other magnets' are untested."}, "notes": ["Those differ slightly, which adds to the error of any difference between the runs, and can by itself fail a check.", "The slab was started in the crystal's magnetic order, and no other was tried at the face.", "The surface stress is rough: in our test on one face of a metal, it went from 0.8 to 1.9 N/m with the mesh and the thickness.", "The cut breaks 12.5 Sr–In (3.53 to 4.13 Å) and 9.4 Sr–Sr (3.92 to 4.40 Å) bonds per nm², for the two new faces together.", "The slab's two sides differ, so its energy and stress are their means, and any pair of numbers is in the order of the terminations.", "The slab is bare and stoichiometric. A learned potential (PET-OMat) chose its cut and starting positions, from which r²SCAN relaxed it, with its middle held. A reconstruction may have been missed, and no other thickness was tried."], "caution": "The crystal's structure or ground state is in some doubt; see the notes after the results.", "values": {"mean_surface_energy_J_per_m2": 0.5, "work_function_eV": [2.4, 2.71], "mean_tensile_surface_stress_averaged_over_directions_N_per_m": 0.4, "outer_atoms_move_out_from_slab_middle_A": [{"Sr": -0.31}, {"Sr": -0.19}]}, "structure": {"cell": {"a": 8.778, "c": 16.511}, "sites": [["Sr", "4c", 0, 0, 0], ["Sr", "16l", 0.1772, 0.6772, 0.1446], ["In", "4a", 0, 0, 0.25], ["In", "8h", 0.3865, 0.8865, 0]], "relaxed_in": "r²SCAN", "starting_structure": "a measured one from the Crystallography Open Database", "slab": {"atoms": 48, "thickness_A": 14.9, "surface_cell": {"a": 10.33, "b": 12.41, "gamma": 90.0}}}, "ground_state": {"method": "r²SCAN", "program": "dft", "energy_above_hull_meV_per_atom": 9, "magnetic_order": "ferromagnetic", "kind_of_order_is_decided_in_this_method": false}, "notes_on_the_results": {"notes": ["Another cut of this face gives 0.49 J/m².", "The remaining notes are on the crystal's structure and ground state.", "The magnetic order is undecided, since a rougher run with opposed spins, which are slight within the atomic spheres, ended near or below parallel spins and wasn't followed up. DFT often gives a metal weak moments that the real one lacks, so this one's may not be real."]}, "run_times": {"this_property": ["The learned potential PET-OMat, first guess at the structure, which DFT may not use (16 atoms): 13 s on 4 vCPUs (AMD EPYC).", "The learned potential PET-OMat, screening and relaxations of candidate slabs, 3 runs (at most 96 atoms): from 61 s (1 face) to 7.1 min (14 faces) on 16 vCPUs, summing to 9.7 min.", "r²SCAN relaxation in a fixed cell, 5 runs (spin-polarised, cell with vacuum): from 2.7 min (32 atoms, 25 k-points, 5 steps) to 22 min (32 atoms, 20 k-points, 7 steps) on 16 vCPUs (AMD EPYC), summing to 54 min.", "r²SCAN relaxation in a fixed cell (64 atoms, 12 k-points, spin-polarised, cell with vacuum, 8 steps): 18 min on 32 vCPUs (AMD EPYC).", "r²SCAN single point, 7 runs (spin-polarised): from 2.2 min (32 atoms, 49 k-points, cell with vacuum) to 17 min (32 atoms, 42 k-points, cell with vacuum) on 16 vCPUs (AMD EPYC), summing to 43 min.", "r²SCAN single point (64 atoms, 24 k-points, spin-polarised, cell with vacuum): 12 min on 32 vCPUs (AMD EPYC).", "r²SCAN single point, with its SCF unconverged (48 atoms, 30 k-points, spin-polarised, cell with vacuum): 2.6 h on 16 vCPUs (AMD EPYC).", "r²SCAN single point (48 atoms, 30 k-points, spin-polarised, cell with vacuum): 68 min on 32 vCPUs (AMD EPYC).", "r²SCAN single point (48 atoms, 30 k-points, spin-polarised, cell with vacuum): 3.5 h on 16 vCPUs (AMD EPYC).", "Together these used 178 vCPU-hours.", "These runs were for 6 cuts of its faces together."]}}